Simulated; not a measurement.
{"formula": "Rb6OCl3", "space_group": "R-3c", "property": "band gap", "method": {"name": "HSE06, without phonons or spin–orbit coupling", "program": "dft", "known_error": "We have no test on such magnets, and in our tests on 44 magnetic insulators of 3d metals HSE06 missed the measured gap by 0.7 eV on average."}, "notes": ["Coordinates of k are in the reciprocal axes of the conventional cell.", "The remaining notes are on the crystal's structure and ground state.", "r²SCAN+rVV10 can choose the wrong magnetic order, or give one to a crystal that really has none."], "caution": "The crystal's structure or ground state is in some doubt; see the notes after the results.", "values": {"band_gap_eV": 0.71, "gap_type": "indirect", "valence_top_at": "zone-boundary point k = (0, 0, 1.5)", "conduction_bottom_at": "zone-boundary point k = (0.5, 0, 0.5)", "least_direct_gap_eV": 0.93, "least_direct_gap_at": "zone-boundary point k = (0.5, 0, 0.5)"}, "structure": {"cell": {"a": 12.539, "c": 15.554}, "sites": [["Rb", "36f", 0.0301, 0.1877, 0.3996], ["O", "6b", 0, 0, 0], ["Cl", "18e", 0.3795, 0, 0.25]], "relaxed_in": "r²SCAN+rVV10", "starting_structure": "a calculated one from the Alexandria database"}, "ground_state": {"method": "r²SCAN+rVV10", "program": "dft", "energy_above_hull_meV_per_atom": 18, "band_gap_eV": 0.64, "magnetic_order": "antiferromagnetic"}, "notes_on_the_results": {"notes": ["The remaining notes are on the crystal's structure and ground state.", "Each spin is spread over several atoms or lies between them. The spin density's absolute value adds up to 0.89 μB per formula unit, and the moments within atomic spheres, without their signs, to 0.06. The state that counts as parallel spins has a net moment of 0.99 μB per formula unit.", "In rougher runs, whose k-points may differ, another magnetic order lies only 1.3 meV per Rb above the one that is given, and has a gap in r²SCAN+rVV10 that is about 0.4 eV narrower."]}, "run_times": {"this_property": ["HSE06 single point with band energies (20 atoms, 3×3×3 k-mesh, bands at 3 k-points, spin-polarised): 2.0 min on 32 vCPUs (Intel Xeon)."]}}